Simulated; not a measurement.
{"formula": "Rb3Sc3PaTe8", "space_group": "R-3m", "property": "band gap", "method": {"name": "HSE06, without phonons or spin–orbit coupling", "program": "dft", "known_error": "We have no test on such magnets, and in our tests on four magnetic dioxides of actinides HSE06 missed the measured gap by 0.3 eV on average."}, "notes": ["The least direct gap is taken within one spin.", "Spin–orbit coupling, which is left out, splits the 5f bands of protactinium, and may change this gap markedly.", "HSE06 with spin–orbit coupling isn't set up here for magnets.", "The remaining notes are on the crystal's structure and ground state.", "Few compounds of Pa have been made, so a missing competing phase is likelier than usual.", "A partly filled 5f shell has several states in r²SCAN, and a calculation can end in one that is up to 0.1 eV per atom above the lowest, with another gap and another ranking of the magnetic orders.", "The ground state's two gaps alone don't show whether spin–orbit coupling has inverted the bands.", "r²SCAN+rVV10 can choose the wrong magnetic order, or give one to a crystal that really has none."], "caution": "The crystal's structure or ground state is in some doubt; see the notes after the results.", "values": {"band_gap_eV": 1.57, "gap_type": "between opposite spins", "valence_top_at": "Γ", "conduction_bottom_at": "Γ", "least_direct_gap_eV": 1.63, "least_direct_gap_at": "Γ", "band_gap_with_spin_orbit_eV": null}, "structure": {"cell": {"a": 8.587, "c": 25.493}, "sites": [["Rb", "9d", 0.5, 0, 0.5], ["Sc", "9e", 0.5, 0, 0], ["Pa", "3a", 0, 0, 0], ["Te", "6c", 0, 0, 0.2699], ["Te", "18h", 0.159, 0.841, 0.6007]], "relaxed_in": "r²SCAN+rVV10", "starting_structure": "a calculated one from the Alexandria database"}, "ground_state": {"method": "r²SCAN+rVV10", "program": "dft", "energy_above_hull_meV_per_atom": 2, "band_gap_eV": 0.49, "band_gap_with_spin_orbit_eV": 0.31, "magnetic_order": "ferromagnetic", "kind_of_order_is_decided_in_this_method": false}, "notes_on_the_results": {"notes": ["The valence top is in the minority spin, and the conduction bottom in the other.", "The remaining notes are on the crystal's structure and ground state.", "The ground state's moments on protactinium are the spins alone, without the orbital moments that spin–orbit coupling brings. The real moments on protactinium, and their order, may be quite different, or they may vanish.", "The magnetic order is undecided, since the lowest states are too close to rank with confidence."]}, "run_times": {"this_property": ["HSE06 single point with band energies (15 atoms, 16 k-points, bands at 3 k-points, spin-polarised): 4.9 min on 16 vCPUs (Intel Xeon).", "HSE06 single point with band energies (15 atoms, 16 k-points, bands at 3 k-points, spin-polarised): 2.6 min on 32 vCPUs (Intel Xeon).", "PBEsol+U single point, 6 runs (15 atoms, 9 k-points, spin-polarised): 22 s to 6.3 min each on 4 vCPUs (Intel Xeon), summing to 23 min.", "PBEsol+U search for the lowest filling of the orbitals (15 atoms, 9 k-points, spin-polarised, light settings): 4.0 min on 4 vCPUs (Intel Xeon).", "Together these used 4.5 vCPU-hours."]}}